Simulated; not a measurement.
{"formula": "Tl2PbMnCl6", "space_group": "P-1", "property": "relaxed structure and formation energy", "method": {"name": "r²SCAN+U+rVV10 (U = 1.7 eV on Mn)", "program": "dft", "known_error": "On oxides and halides with a U in our tests, it missed measured formation enthalpies by 0.03 eV per atom and volumes by 2% on average. Its competing phases and elements may have used any of our builds. Put on one zero, their energies agreed within 0.13 meV per atom in nine of ten, but about one magnetic run in fifty ended in another state."}, "notes": ["A learned potential took the relaxation's first steps, and DFT finished it. No distortion of lower symmetry was looked for, except any that an order of spins or orbitals brings, so the crystal may be unstable against one.", "The values with spin–orbit coupling rest on a further run, with no atom moved and the spins started along c. All the others leave it out. In our tests on four compounds of Pb, formation energies lay 0.12 eV per atom below measured enthalpies on average without the coupling, and 0.03 below with it.", "The hull is built from a list of measured and predicted phases of these elements, in the same method. Most of those were relaxed by a learned potential and then loosely by DFT, which in a few left the potential's cell as it was.", "The energies of the metals with a U, and of O₂, F₂ and Cl₂, each have a shift that is fitted to measured formation enthalpies.", "A label such as Cl1 counts that element's sites, in the structure's order.", "The formation energy is relative to hcp Tl, fcc Pb, Mn's fitted energy and Cl₂'s fitted energy.", "Our list of phases has no other structure of this formula, so none was compared.", "Its gap is called direct or indirect in the zone of the magnetic cell, which is twice as large as the crystal's primitive cell and folds its bands.", "In our tests on five chlorides and bromides, the gap in r²SCAN with a U was up to 1.5 eV too narrow.", "With spin–orbit coupling a gap in r²SCAN+U+rVV10 is usually too narrow, so it needn't be nearer the real one than the gap without.", "r²SCAN+U+rVV10 can choose the wrong magnetic order, or give one to a crystal that really has none."], "structure": {"cell": {"a": 7.241, "b": 7.288, "c": 7.321, "alpha": 90.54, "beta": 117.69, "gamma": 119.36}, "sites": [["Tl", "2i", 0.4984, 0.26, 0.7284], ["Pb", "1a", 0, 0, 0], ["Mn", "1g", 0, 0.5, 0.5], ["Cl", "2i", 0.0206, 0.8099, 0.3416], ["Cl", "2i", 0.0545, 0.6936, 0.8244], ["Cl", "2i", 0.4731, 0.6911, 0.6965]], "relaxed_in": "r²SCAN+U+rVV10 (U = 1.7 eV on Mn)", "before_relaxation": {"source": "a calculated one from the Alexandria database", "space_group": "P-1", "cell": {"a": 7.376, "b": 7.418, "c": 7.455, "alpha": 90.57, "beta": 118.56, "gamma": 119.17}, "sites": [["Tl", "2i", 0.4964, 0.2625, 0.7254], ["Pb", "1a", 0, 0, 0], ["Mn", "1g", 0, 0.5, 0.5], ["Cl", "2i", 0.0172, 0.8019, 0.3361], ["Cl", "2i", 0.0621, 0.702, 0.821], ["Cl", "2i", 0.4697, 0.6885, 0.6941]]}}, "values": {"formation_energy_eV_per_atom": -1.353, "energy_above_hull_meV_per_atom": 42, "band_gap_eV": 3.5, "gap_is_direct": false, "least_direct_gap_eV": 3.56, "density_g_per_cm3": 5.17, "volume_Å3_per_atom": 28.37, "magnetic_order": "antiferromagnetic", "kind_of_order_is_decided_in_this_method": true, "net_moment_μB_per_formula_unit": 0.0, "formation_energy_with_spin_orbit_eV_per_atom": -1.284, "band_gap_with_spin_orbit_eV": 3.12, "dimensions_of_bonding": 3, "is_polar": false, "nearest_neighbours_Å": {"Mn–Cl": 2.51, "Pb–Cl": 2.84, "Tl–Cl": 3.22}, "neighbours": {"Tl": "6 Cl at 3.22 to 3.40 Å [4 more Cl at 4.01 to 4.12 Å]", "Pb": "6 Cl (2 at 2.84, 2 at 2.85 and 2 at 2.86 Å) [PbCl₆ octahedron, angles 84 to 96°]", "Mn": "6 Cl (2 at 2.51, 2 at 2.52 and 2 at 2.54 Å) [MnCl₆ octahedron]", "Cl1": "1 Mn at 2.52 Å, 1 Pb at 2.85 Å (Mn–Cl–Pb 150°) and 2 Tl at 3.22 and 3.31 Å", "Cl2": "1 Mn at 2.51 Å, 1 Pb at 2.84 Å (Mn–Cl–Pb 148°) and 2 Tl at 3.22 and 3.40 Å", "Cl3": "1 Mn at 2.54 Å, 1 Pb at 2.86 Å (Mn–Cl–Pb 161°) and 2 Tl at 3.22 and 3.24 Å"}, "lowest_mixture_of_other_formulas": [{"formula": "TlMnCl3", "space_group": "Pnma", "share_of_atoms": 0.5, "formation_energy_eV_per_atom": -1.48, "structure_is_from": "the Materials Project"}, {"formula": "TlPb2Cl5", "space_group": "P2_1/c", "share_of_atoms": 0.4, "formation_energy_eV_per_atom": -1.346, "structure_is_from": "the Materials Project"}, {"formula": "TlCl", "space_group": "Pm-3m", "share_of_atoms": 0.1, "formation_energy_eV_per_atom": -1.158, "structure_is_from": "the Materials Project"}], "energy_above_that_mixture_meV_per_atom": 42}, "notes_on_the_results": {"notes": ["Through its 6 Cl, Tl shares edges with 3 Tl, 2 Pb and 2 Mn, and corners with 2 Pb and 2 Mn. Through its 6 Cl, Pb shares edges with 4 Tl, and corners with 4 Tl and 6 Mn. Through its 6 Cl, Mn shares edges with 4 Tl, and corners with 4 Tl and 6 Pb.", "Occupations of the d shells' natural orbitals, out of 1 for each spin, with U = 1.7 eV on Mn: Mn, majority 1.00 × 3, 0.99 × 2 and minority 0.10, 0.09, 0.03 × 2, 0.02."]}, "run_times": {"relaxation_and_ground_state": ["The learned potential PET-OMat, first guess at the structure, which DFT may not use (10 atoms): 9 s on 4 vCPUs (AMD EPYC).", "r²SCAN+U+rVV10 single point, 13 runs (spin-polarised): from 4 s (20 atoms, 18 k-points, light settings) to 13 s (20 atoms, 24 k-points, light settings) on 16 vCPUs, summing to 1.7 min.", "r²SCAN+U+rVV10 relaxation, 4 runs (spin-polarised): from 12 s (10 atoms, 144 k-points, 2 steps) to 37 s (20 atoms, 72 k-points, 2 steps) on 16 vCPUs, summing to 90 s.", "r²SCAN+U+rVV10 single point with band energies, 3 runs (20 atoms, spin-polarised): from 15 s (12 k-points, bands at 10 k-points) to 45 s (72 k-points, bands at 88 k-points) on 16 vCPUs (Intel Xeon), summing to 98 s.", "r²SCAN+U+rVV10+SOC single point with band energies, 2 runs (20 atoms, 12 k-points): 29 s (bands at 10 k-points) and 51 s (with a search for the band edges over many further k-points) on 16 vCPUs.", "Together these used 99 vCPU-minutes."]}}